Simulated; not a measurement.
{"formula": "La2NiSb", "space_group": "Pnma", "property": "Mössbauer parameters", "of": {"nucleus": "121Sb"}, "method": {"name": "r²SCAN+rVV10", "program": "dft", "known_error": "In our tests its isomer shifts missed 16 measured ones by 0.5 mm/s on average, and its quadrupole couplings missed 83 measured ones of various elements, three of them Sb's, by 10% in the median."}, "notes": ["The parameters are for atoms at rest. Velocities are for the γ ray of 37.13 keV. The coupling is eQVzz, for the ground level's tabulated quadrupole moment Q of −543 mb (Stone, IAEA, INDC(NDS)-0833, 2021).", "The hyperfine field rests on the calculated magnetic order, leaves out its orbital and dipolar parts, and isn't given as a value. At Sb in Pd₂MnSb it was 15% too large (Phys. Rev. C 13, OSTI 7362589).", "The isomer shift is against InSb, from the density at the nucleus by a straight line that is fitted to the measured shifts of 16 sites. In our tests that line put InSb itself at +0.47 mm/s, and not at zero. How well it ranks similar crystals hasn't been tested.", "Spin–orbit coupling is left out, which can move the gradients at and beside Sb. In our tests it moved some heavy elements' by next to nothing, and Bi's in Bi₂Se₃ by over half.", "The gradients are those of the magnetic state, whose order, uneven filling of the orbitals or slight distortion can give a site a gradient or an asymmetry that the structure's symmetry forbids."], "caution": "The crystal's structure or ground state is in some doubt; see the notes after the results.", "values": {"sites": {"Sb": {"isomer_shift_mm_per_s": 1.48, "quadrupole_coupling_mm_per_s": 2.0, "Vzz_1e21_V_per_m2": -4.56, "asymmetry": 0.74, "Vzz_axis": "along b", "contact_hyperfine_field_T": null}}}, "structure": {"cell": {"a": 8.239, "b": 4.565, "c": 11.73}, "sites": [["La", "4c", 0.0377, 0.25, 0.1994], ["La", "4c", 0.2813, 0.25, 0.9503], ["Ni", "4c", 0.4366, 0.25, 0.5196], ["Sb", "4c", 0.1719, 0.25, 0.6572]], "relaxed_in": "r²SCAN+rVV10", "starting_structure": "a calculated one from the Open Quantum Materials Database"}, "ground_state": {"method": "r²SCAN+rVV10", "program": "dft", "energy_above_hull_meV_per_atom": 0, "magnetic_order": "antiferromagnetic"}, "notes_on_the_results": {"notes": ["At Sb the calculation gives a contact hyperfine field of −0.9 to +0.9 T, counted as positive along the crystal's net spin moment.", "By Löwdin's projections, Sb's valence shell holds 1.52 s and 3.87 p electrons, of which the p orbital along the axis of Vzz holds 1.30 electrons, and the two across it 1.29 each on average. These counts move charge from anions to cations, so they compare only between sites with like neighbours, and to about 0.03 electron. In our tests an imbalance of under 0.2 electron followed the gradient poorly. In a few test crystals an s electron was worth about −19 mm/s of shift, and a p electron +1.", "The remaining notes are on the crystal's structure and ground state.", "Only some starts reach its moments, and DFT often gives such a metal moments that the real one lacks, so this one's may not be real."]}, "run_times": {"this_property": ["r²SCAN+rVV10 single point with electric field gradients, 2 runs (16 atoms, spin-polarised): 2.5 min (192 k-points) and 4.7 min (432 k-points) on 16 vCPUs (AMD EPYC).", "r²SCAN+rVV10 single point (16 atoms, 192 k-points, spin-polarised): 3.3 min on 16 vCPUs (AMD EPYC).", "Together these used 2.8 vCPU-hours."]}}